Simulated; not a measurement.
{"formula": "Li2MnNpS4", "space_group": "P2/m", "property": "Mössbauer parameters", "of": {"nucleus": "237Np"}, "method": {"name": "r²SCAN", "program": "dft", "known_error": "In our tests its isomer shifts missed 6 measured ones by 6 mm/s on average, of a range of 92."}, "notes": ["The parameters are for atoms at rest. They are calculated with harder PAW data than usual. Velocities are for the γ ray of 59.54 keV. The coupling is eQVzz, for the ground level's tabulated quadrupole moment Q of +3886 mb (Stone, IAEA, INDC(NDS)-0833, 2021).", "The isomer shift is against NpAl₂, from the density at the nucleus by a straight line that is fitted to the measured shifts of 6 sites. So few sites, of which only one is in a metal, make the known error itself unsure. The one of Np(VI) was missed by 16 mm/s when it was left out of the fit. We haven't compared this nucleus's calculated couplings with measured ones.", "Spin–orbit coupling is left out, which can move the gradients at and beside Np. In our tests it moved some heavy elements' by next to nothing, and Bi's in Bi₂Se₃ by over half.", "The gradients are those of the magnetic state, whose order, uneven filling of the orbitals or slight distortion can give a site a gradient or an asymmetry that the structure's symmetry forbids.", "The remaining notes are on the crystal's structure and ground state.", "A partly filled 5f shell has several states in r²SCAN, and a calculation can end in one that is up to 0.1 eV per atom above the lowest, with another gap and another ranking of the magnetic orders.", "The ground state's moments on neptunium are the spins alone, without the orbital moments that spin–orbit coupling brings. The real moments on neptunium, and their order, may be quite different, or they may vanish.", "r²SCAN puts the filled 5f levels of neptunium too high and the empty ones too low, so the real gap may be much wider than r²SCAN's.", "r²SCAN can choose the wrong magnetic order, or give one to a crystal that really has none."], "caution": "The crystal's structure or ground state is in some doubt; see the notes after the results.", "values": {"sites": {"Np": {"isomer_shift_mm_per_s": -4, "quadrupole_coupling_mm_per_s": null}}}, "structure": {"cell": {"a": 6.446, "b": 3.859, "c": 6.498, "beta": 108.81}, "sites": [["Li", "1a", 0, 0, 0], ["Li", "1e", 0.5, 0.5, 0], ["Mn", "1f", 0, 0.5, 0.5], ["Np", "1g", 0.5, 0, 0.5], ["S", "2m", 0.238, 0, 0.7393], ["S", "2n", 0.2456, 0.5, 0.2489]], "relaxed_in": "r²SCAN", "starting_structure": "a calculated one from the Alexandria database"}, "ground_state": {"method": "r²SCAN", "program": "dft", "energy_above_hull_meV_per_atom": 12, "magnetic_order": "antiferromagnetic"}, "notes_on_the_results": {"notes": ["At Np the calculation gives a quadrupole coupling eQVzz of −8.86 mm/s, from Vzz = −4.53 towards a neighbouring S and η = 0.82, with Vzz in 10²¹ V/m².", "No quadrupole coupling is given as a value, since the f shell may be partly filled, and this calculation can't be relied on for which of its orbitals are filled.", "No hyperfine field is given, since at Np it usually comes mostly from the 5f electrons' orbital moment, which needs spin–orbit coupling.", "The remaining notes are on the crystal's structure and ground state.", "In its magnetic order, a distortion shifts atoms by up to 0.01 Å, which is averaged out in the structure that is given."]}, "run_times": {"this_property": ["r²SCAN single point with electric field gradients (16 atoms, 140 k-points, spin-polarised, 800 eV cutoff): 4.1 min on 16 vCPUs (Intel Xeon)."]}}